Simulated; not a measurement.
{"formula": "BaCeAgSe3", "space_group": "Cmcm", "property": "effective masses", "method": {"name": "r²SCAN+rVV10 without spin–orbit coupling or phonons, as the bare bands' conductivity masses, averaged over each edge's carriers at 300 K", "program": "The DFT code and BoltzTraP2 26.3.1", "known_error": "We have no test on magnets or on bands as narrow as its holes', whose masses depend strongly on the functional, and whose real carriers often hop as small polarons."}, "notes": ["A carrier's mass is the harmonic mean over directions.", "The distance to the next band is the least at one k-point, among the states within 0.1 eV of the edge.", "A density-of-states mass is that of one band with both spins which would hold as many carriers.", "The moments are held in their order, which a real crystal may have lost at 300 K. Another order, even of nearly the same energy, can halve or double a heavy mass.", "Values are capped at 50 mₑ. A heavier mass is only rough, and the interpolation's noise can make it far too light.", "Coordinates of k are in the reciprocal axes of the conventional cell.", "The remaining notes are on the crystal's structure and ground state.", "r²SCAN leaves the 4f electron of trivalent Ce at the Fermi level, which can make an insulator a metal. A partly filled 4f shell has several states in r²SCAN, and a calculation can end in one that is up to 0.1 eV per atom above the lowest.", "Beside the open 4f shell of trivalent Ce, Eu or Yb, the gap in r²SCAN+rVV10 usually opens at the 4f levels, and was 4 to 8 times too narrow in our tests on five oxides.", "r²SCAN+rVV10 can choose the wrong magnetic order, or give one to a crystal that really has none."], "caution": "Some of these results are doubtful; see the notes after them.", "structure": {"cell": {"a": 4.354, "b": 14.14, "c": 10.981}, "sites": [["Ag", "4c", 0, 0.4711, 0.25], ["Ba", "4c", 0, 0.7498, 0.25], ["Ce", "4a", 0, 0, 0], ["Se", "4c", 0, 0.0806, 0.25], ["Se", "8f", 0, 0.3601, 0.058]], "relaxed_in": "r²SCAN+rVV10", "starting_structure": "a calculated one from the Open Quantum Materials Database"}, "values": {"electron_mass_mₑ": 1.3, "electron_masses_by_direction_mₑ": {"along a": 0.93, "along b": 1.2, "along c": 2.1}, "electron_density_of_states_mass_mₑ": 0.77, "effective_density_of_conduction_states_at_300_K_per_cm3": 1.7e+19, "conduction_bottom_at": "zone-boundary point k = (0, 1, 0)", "distance_to_the_next_conduction_band_of_its_spin_eV": 0.05, "distance_to_the_conduction_bottom_of_the_other_spin_eV": 0.12, "hole_mass_mₑ": "over 50", "hole_masses_by_direction_mₑ": {"along a": "over 50", "along c": "over 50", "along b": "over 50"}, "hole_density_of_states_mass_mₑ": 24, "effective_density_of_valence_states_at_300_K_per_cm3": 2.9e+21, "valence_top_at": "zone-boundary point k = (0.5, 0.5, 0)", "distance_to_the_next_valence_band_of_its_spin_eV": 0.0, "distance_to_the_valence_top_of_the_other_spin_eV": 1.07}, "ground_state": {"method": "r²SCAN+rVV10", "program": "dft", "energy_above_hull_meV_per_atom": 0, "magnetic_order": "ferromagnetic", "kind_of_order_is_decided_in_this_method": false}, "notes_on_the_results": {"notes": ["Holes, whose edge lies at the zone-boundary point k = (0.5, 0.5, 0): 50 mₑ along a, 670 along c and 1000 along b, with a harmonic mean of 130. Their density-of-states mass, that of one band with both spins which would hold as many carriers as all their valleys do, is 23.5 mₑ. At the edge's own wavevector, the next band of its spin lies 0.01 eV lower. Among the states within 0.1 eV of the edge, that vertical distance falls to zero. The other spin's edge lies about 1.07 eV lower.", "HSE06 puts the valence top at Γ, so the holes' masses may differ from these.", "The gap of these bands, 0.75 eV, is well under HSE06's, 2.22, so their edges may be other states than the real ones, or have other shapes.", "The conduction band may be cerium's 4f, which r²SCAN misplaces.", "The remaining notes are on the crystal's structure and ground state.", "The magnetic order is undecided, since the lowest states are too close to rank with confidence.", "The gap depends on the order: in r²SCAN+rVV10 and on the same k-points, another state, with opposed spins and no net moment, has a gap that is 0.07 eV wider."]}, "run_times": {"this_property": ["r²SCAN+rVV10 single point with band energies, 6 runs (12 atoms, 144 k-points, spin-polarised): from 93 s (bands at 42 k-points) to 3.1 min (bands at 320 k-points) on 16 vCPUs (Intel Xeon), summing to 14 min.", "BoltzTraP2, band interpolation and Boltzmann transport (12 atoms, 10 bands, 237 irreducible k-points): 6 s on 4 vCPUs (AMD EPYC).", "Together these used 3.6 vCPU-hours."]}}